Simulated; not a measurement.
{"material": "P6₃/mmc Be(0001) on I4/mcm Pt₃Ge(101)", "family": "joints between two conductors", "design": {"substrate": "Pt3Ge", "film": "Be", "fit": 1}, "method": "One abrupt interface between two stoichiometric slabs in vacuum, at 0 K, with the film strained to the substrate. Indices are on the axes of each space group's standard setting. Each crystal was relaxed beforehand in r²SCAN+rVV10 in VASP. The learned potential PET-MAD ranked its faces and endings, and with D3 chose the arrangement, and but for magnetic metals and some other magnets set the film's thinning and inner displacements and each slab's far face, which DFT holds as they are. r²SCAN+rVV10 in our DFT code (PAW, 480 eV, dipole correction) relaxed up to 6 Å on each side of the interface, and the same atoms of each slab alone, for up to three pairs of endings. The values are those of the pair with the highest work of separation less the cost of its two cuts, which is the potential's less what the bare slabs gain in DFT.", "check_against_measurements": {"summary": "The works were compared with published values for 30 pairs. The 6 pairs of solid elements, whose values rest on estimated surface energies, were 0.27 J/m² off (root mean square), but the 24 of a metal on a carbide, nitride or boride, mostly measured as liquid drops and then raised by 28% (the median by which the solid metals' calculated surface energies exceed their liquids' measured surface tensions), were 1.3 J/m² too high on average, and their differences hardly beat predicting none (1.15 against 1.26 J/m²). The work functions of 41 faces, nearly all of elements, were 0.31 eV off, and 0.11 eV too low on average. Works between other compounds, and the distance, are unchecked. About a fifth of the library was added after this comparison: most of its magnets, ordered alloys and semimetals, every crystal of over 24 atoms, and those with Pr, Nd or a noble gas.", "properties": {"work of separation": {"bar": "missed, with an error in a change of 1.18 J/m², against a bar of 0.45 and 1.44 for predicting no change", "least_change_taken_as_resolved": "1.45 J/m²"}, "contact potential": {"bar": "missed, with an error in a change of 0.41 eV, against a bar of 0.30 and 0.82 for predicting no change", "least_change_taken_as_resolved": "0.45 eV"}}}, "warnings": ["Nothing tests how far the two crystals would react in time, or whether this interface could be grown. Other faces, endings or oxygen contents can give very different values."], "substrate": {"formula": "Pt3Ge", "space_group": "I4/mcm", "lattice_lengths_A": [5.519, 5.519, 7.98], "face": "(101)", "cells_in_the_ending": 1, "outer_planes_before_relaxing": "Pt₂Ge, Pt at 0.5 Å, Pt₂Ge at 2.4 Å, Pt at 2.8 Å", "on_the_relaxed_bare_face": "each element's outermost atom lies at a depth of 0.0 Å for Ge and 0.1 Å for Pt", "bare_work_function_eV": 5.39}, "film": {"formula": "Be", "space_group": "P6_3/mmc", "lattice_lengths_A": [2.261, 2.261, 3.574], "face": "(0001)", "cells_in_the_ending": 1, "outer_planes_before_relaxing": "Be, Be at 1.8 Å", "note": "The lattice lengths are the unstrained crystal's, and the bare levels the strained film's.", "bare_work_function_eV": 5.42}, "fit": "19 cells of Be(0001) on 3 of Pt₃Ge(101), with [7-810] along [1-3-1], in 80.3 Å² and 186 atoms; the film is strained by −1.6% and −3.0% in the plane and +0.0% along its normal", "values": {"work_of_separation_J_per_m2": 3.47, "shortest_distance_across_A": 2.16, "contact_potential_eV": 0.03}, "standard_errors": {}, "definitions": {"work_of_separation_J_per_m2": "The energy to part the interface into two relaxed slabs, with the film still strained.", "shortest_distance_across_A": "The shortest distance between an atom of the substrate and one of the film.", "contact_potential_eV": "The film's work function less the substrate's, on the bare faces that join."}, "search": ["the learned potential PET-MAD, with D3's dispersion, relaxed 32 placings, and has a work of separation of 3.53 J/m² for this one", "Pt₃Ge ends, before relaxing and in one cell of its face, in Pt₂Ge, Pt at 0.5 Å, Pt₂Ge at 2.4 Å, Pt at 2.8 Å", "Be ends, before relaxing and in one cell of its face, in Be, Be at 1.8 Å"], "other_endings": [], "bonding": "shortest distance across 2.16 Å (Be–Pt, the film's atom first); contacts within 1.17 times their covalent radii and 0.7 Å of both atoms' shortest: Be–Pt 36.1 per nm² at 2.16–2.70 Å", "structure": {"cell_A": [[8.278, 4.851, 0.0], [-8.278, 4.851, 0.0], [0.0, 0.0, 35.84]], "symbols": "Pt Pt Ge Pt Pt Pt Ge Pt Pt Pt Ge Pt Pt Pt Ge Pt Pt Pt Ge Pt Pt Pt Ge Pt Pt Pt Ge Pt Pt Pt Ge Pt Pt Pt Ge Pt Pt Pt Ge Pt Pt Pt Ge Pt Pt Pt Ge Pt Pt Pt Ge Pt Pt Pt Ge Pt Pt Pt Ge Pt Pt Pt Ge Pt Pt Pt Ge Pt Pt Pt Ge Pt Be Be Be Be Be Be Be Be Be Be Be Be Be Be Be Be Be Be Be Be Be Be Be Be Be Be Be Be Be Be Be Be Be Be Be Be Be Be Be Be Be Be Be Be Be Be Be Be Be Be Be Be Be Be Be Be Be Be Be Be Be Be Be Be Be Be Be Be Be Be Be Be Be Be Be Be Be Be Be Be Be Be Be Be Be Be Be Be Be Be Be Be Be Be Be Be Be Be Be Be Be Be Be Be Be Be Be Be Be Be Be Be Be Be", "substrate_atoms": 72, "positions_from_the_learned_potential_A": [[-1.05, 5.62, 6.71], [-0.19, 8.44, 6.88], [-5.4, 3.52, 6.58], [1.61, 6.29, 6.95], [3.68, 7.29, 8.8], [0.06, 5.18, 9.17], [2.58, 5.09, 8.92], [1.04, 7.82, 9.35], [-3.8, 4.01, 11.06], [2.76, 6.63, 11.33], [-0.0, 6.63, 11.33], [-6.58, 4.39, 11.59], [1.06, 5.6, 13.34], [0.08, 8.23, 13.55], [-5.57, 3.32, 13.58], [-1.75, 6.1, 13.8], [1.67, 7.02, 15.7], [-0.16, 4.84, 15.74], [3.0, 5.07, 16.3], [-1.02, 7.68, 16.0], [1.33, 8.23, 18.32], [3.62, 6.43, 18.51], [0.03, 6.28, 17.79], [-4.34, 4.37, 18.43], [-6.57, 5.62, 6.71], [2.57, 3.59, 6.88], [5.64, 3.52, 6.58], [-3.91, 6.29, 6.95], [-1.84, 7.29, 8.8], [-5.46, 5.18, 9.17], [-2.94, 5.09, 8.92], [3.8, 2.97, 9.35], [-1.04, 8.87, 11.06], [-2.76, 6.63, 11.33], [2.76, 1.78, 11.33], [4.46, 4.39, 11.59], [-4.46, 5.6, 13.34], [2.82, 3.34, 13.53], [5.37, 3.42, 13.69], [1.04, 1.15, 13.9], [-3.82, 6.97, 15.77], [-5.55, 4.74, 15.81], [-2.63, 4.82, 15.85], [1.79, 2.98, 15.99], [3.97, 3.67, 18.3], [-2.42, 6.58, 18.29], [-5.44, 6.41, 17.75], [6.84, 4.24, 18.4], [4.47, 5.62, 6.71], [-2.95, 3.59, 6.88], [0.12, 3.52, 6.58], [-1.15, 1.44, 6.95], [0.92, 2.44, 8.8], [5.58, 5.18, 9.17], [-0.18, 0.24, 8.92], [-1.72, 2.97, 9.35], [1.72, 4.01, 11.06], [-0.0, 1.78, 11.33], [-2.76, 1.78, 11.33], [-1.06, 4.39, 11.59], [6.58, 5.6, 13.34], [-2.7, 3.37, 13.62], [-0.05, 3.34, 13.59], [3.76, 5.97, 13.9], [-1.01, 2.1, 15.7], [5.41, 4.8, 15.88], [-7.99, 4.86, 16.07], [-3.77, 2.68, 16.1], [-1.58, 3.98, 18.19], [0.42, 1.46, 18.24], [-2.28, 1.64, 17.88], [1.13, 4.15, 18.45], [0.53, 4.24, 29.26], [-0.48, 5.02, 27.43], [0.53, 4.24, 25.64], [-0.49, 5.02, 23.85], [0.5, 4.22, 22.13], [-0.47, 4.99, 20.1], [-2.52, 6.54, 29.26], [-3.53, 7.31, 27.43], [-2.52, 6.54, 25.64], [-3.53, 7.3, 23.86], [-2.53, 6.53, 22.06], [-3.56, 7.36, 20.23], [-0.35, 6.28, 29.26], [-1.36, 7.06, 27.43], [-0.35, 6.28, 25.64], [-1.36, 7.06, 23.85], [-0.34, 6.26, 21.98], [-1.34, 7.08, 20.22], [1.83, 6.02, 29.26], [0.82, 6.8, 27.43], [1.83, 6.03, 25.64], [0.81, 6.81, 23.86], [1.81, 6.03, 22.14], [0.88, 6.83, 20.21], [2.7, 3.98, 29.26], [1.69, 4.76, 27.43], [2.7, 3.98, 25.64], [1.69, 4.76, 23.88], [2.7, 4.0, 22.1], [1.68, 4.83, 20.45], [4.88, 3.73, 29.26], [3.87, 4.51, 27.43], [4.88, 3.73, 25.64], [3.88, 4.5, 23.88], [4.89, 3.72, 22.11], [3.84, 4.59, 20.34], [-1.22, 8.32, 29.26], [6.05, 4.25, 27.43], [-1.22, 8.32, 25.64], [6.05, 4.25, 23.87], [-1.2, 8.31, 22.09], [6.02, 4.26, 20.42], [0.96, 8.07, 29.26], [-0.05, 8.85, 27.43], [0.96, 8.07, 25.64], [-0.06, 8.85, 23.86], [0.97, 8.07, 22.11], [0.01, 8.85, 20.22], [3.14, 7.81, 29.26], [-6.15, 3.74, 27.43], [3.14, 7.81, 25.64], [-6.16, 3.75, 23.87], [3.14, 7.85, 22.16], [-6.05, 3.79, 20.32], [-2.96, 2.71, 29.26], [-3.97, 3.48, 27.43], [-2.96, 2.71, 25.64], [-3.97, 3.49, 23.88], [-2.97, 2.71, 22.11], [-3.96, 3.4, 20.39], [4.01, 5.77, 29.26], [3.0, 6.55, 27.43], [4.01, 5.77, 25.64], [2.99, 6.55, 23.89], [4.02, 5.77, 22.18], [2.98, 6.58, 20.57], [6.19, 5.51, 29.26], [5.18, 6.29, 27.43], [6.19, 5.52, 25.64], [5.19, 6.3, 23.88], [6.2, 5.52, 22.1], [5.14, 6.29, 20.36], [0.09, 0.41, 29.26], [-0.92, 1.19, 27.43], [0.09, 0.41, 25.64], [-0.92, 1.19, 23.86], [0.09, 0.4, 22.06], [-0.94, 1.12, 20.19], [-6.01, 5.0, 29.26], [1.26, 0.93, 27.43], [-6.01, 5.0, 25.64], [1.25, 0.94, 23.86], [-6.01, 5.02, 22.08], [1.29, 0.95, 20.32], [-3.83, 4.75, 29.26], [-4.84, 5.53, 27.43], [-3.83, 4.75, 25.64], [-4.84, 5.53, 23.87], [-3.82, 4.76, 22.11], [-4.84, 5.55, 20.33], [-1.65, 4.49, 29.26], [-2.66, 5.27, 27.43], [-1.65, 4.49, 25.64], [-2.66, 5.27, 23.85], [-1.66, 4.5, 22.04], [-2.69, 5.19, 20.1], [-0.78, 2.45, 29.26], [-1.79, 3.23, 27.43], [-0.78, 2.45, 25.64], [-1.78, 3.24, 23.86], [-0.76, 2.44, 22.06], [-1.82, 3.14, 20.34], [1.4, 2.19, 29.26], [0.39, 2.97, 27.43], [1.4, 2.2, 25.64], [0.39, 2.98, 23.87], [1.4, 2.22, 22.07], [0.35, 2.93, 20.24], [-4.7, 6.79, 29.26], [2.57, 2.72, 27.43], [-4.7, 6.79, 25.64], [2.57, 2.71, 23.85], [-4.7, 6.81, 22.04], [2.55, 2.82, 20.13]], "relaxed_positions_A": [[-1.05, 5.62, 6.71], [-0.19, 8.44, 6.88], [-5.4, 3.52, 6.58], [1.61, 6.29, 6.95], [3.68, 7.29, 8.8], [0.06, 5.18, 9.17], [2.58, 5.09, 8.92], [1.04, 7.82, 9.35], [-3.8, 4.01, 11.06], [2.76, 6.63, 11.33], [0.0, 6.63, 11.33], [-6.58, 4.39, 11.59], [1.06, 5.6, 13.34], [0.09, 8.19, 13.54], [-5.56, 3.33, 13.58], [-1.73, 6.03, 13.82], [1.73, 7.03, 15.76], [-0.09, 4.86, 15.78], [2.96, 4.95, 16.17], [-1.01, 7.69, 15.95], [1.35, 8.3, 18.32], [3.48, 6.44, 18.46], [0.01, 6.36, 17.8], [-4.3, 4.37, 18.39], [-6.57, 5.62, 6.71], [2.57, 3.59, 6.88], [5.64, 3.52, 6.58], [-3.91, 6.29, 6.95], [-1.84, 7.29, 8.8], [-5.46, 5.18, 9.17], [-2.94, 5.09, 8.92], [3.8, 2.97, 9.35], [-1.04, 8.87, 11.06], [-2.76, 6.63, 11.33], [2.76, 1.78, 11.33], [4.46, 4.39, 11.59], [-4.46, 5.6, 13.34], [2.81, 3.33, 13.55], [5.43, 3.37, 13.63], [1.03, 1.1, 13.88], [-3.8, 7.0, 15.74], [-5.6, 4.81, 15.85], [-2.59, 4.85, 15.9], [1.76, 2.83, 16.0], [4.04, 3.7, 18.29], [-2.42, 6.55, 18.24], [-5.46, 6.43, 17.86], [6.87, 4.27, 18.32], [4.47, 5.62, 6.71], [-2.95, 3.59, 6.88], [0.12, 3.52, 6.58], [-1.15, 1.44, 6.95], [0.92, 2.44, 8.8], [5.58, 5.18, 9.17], [-0.18, 0.24, 8.92], [-1.72, 2.97, 9.35], [1.72, 4.01, 11.06], [0.0, 1.78, 11.33], [-2.76, 1.78, 11.33], [-1.06, 4.39, 11.59], [6.58, 5.6, 13.34], [-2.71, 3.36, 13.6], [-0.01, 3.32, 13.54], [3.76, 5.97, 13.88], [-1.04, 2.19, 15.67], [5.4, 4.85, 15.85], [-8.05, 4.92, 16.08], [-3.79, 2.73, 16.07], [-1.48, 3.93, 18.21], [0.32, 1.67, 18.21], [-2.4, 1.64, 17.88], [1.25, 4.31, 18.39], [0.53, 4.26, 29.3], [-0.48, 5.04, 27.46], [0.53, 4.26, 25.67], [-0.48, 5.05, 23.85], [0.5, 4.23, 22.12], [-0.46, 5.01, 20.13], [-2.52, 6.56, 29.3], [-3.53, 7.34, 27.46], [-2.52, 6.56, 25.67], [-3.52, 7.33, 23.87], [-2.53, 6.55, 22.04], [-3.55, 7.35, 20.23], [-0.34, 6.31, 29.3], [-1.35, 7.08, 27.46], [-0.34, 6.31, 25.67], [-1.35, 7.08, 23.85], [-0.34, 6.28, 21.97], [-1.35, 7.08, 20.21], [1.84, 6.05, 29.3], [0.83, 6.83, 27.46], [1.84, 6.05, 25.67], [0.81, 6.83, 23.87], [1.81, 6.05, 22.15], [0.88, 6.85, 20.19], [2.71, 4.01, 29.3], [1.7, 4.79, 27.46], [2.71, 4.01, 25.67], [1.7, 4.78, 23.9], [2.71, 4.01, 22.11], [1.69, 4.83, 20.48], [4.89, 3.75, 29.3], [3.88, 4.53, 27.46], [4.89, 3.75, 25.67], [3.88, 4.52, 23.89], [4.88, 3.74, 22.1], [3.84, 4.59, 20.34], [-1.21, 8.35, 29.3], [6.06, 4.28, 27.46], [-1.21, 8.35, 25.67], [6.06, 4.27, 23.88], [-1.21, 8.33, 22.07], [6.02, 4.26, 20.38], [0.97, 8.09, 29.3], [-0.04, 8.87, 27.46], [0.97, 8.09, 25.67], [-0.05, 8.88, 23.87], [0.97, 8.09, 22.1], [-0.02, 8.86, 20.22], [3.15, 7.84, 29.3], [-6.14, 3.77, 27.46], [3.15, 7.84, 25.67], [-6.15, 3.78, 23.89], [3.14, 7.87, 22.17], [-6.08, 3.8, 20.35], [-2.95, 2.73, 29.3], [-3.96, 3.51, 27.46], [-2.95, 2.73, 25.67], [-3.96, 3.52, 23.89], [-2.97, 2.73, 22.09], [-3.98, 3.43, 20.39], [4.02, 5.79, 29.3], [3.01, 6.57, 27.46], [4.02, 5.8, 25.67], [3.0, 6.58, 23.91], [4.0, 5.79, 22.18], [2.98, 6.59, 20.56], [6.2, 5.54, 29.3], [5.19, 6.32, 27.46], [6.2, 5.54, 25.67], [5.19, 6.32, 23.88], [6.19, 5.52, 22.08], [5.1, 6.3, 20.32], [0.1, 0.43, 29.3], [-0.91, 1.21, 27.46], [0.1, 0.43, 25.67], [-0.91, 1.21, 23.86], [0.09, 0.42, 22.04], [-0.96, 1.14, 20.16], [-6.0, 5.03, 29.3], [1.27, 0.96, 27.46], [-6.0, 5.03, 25.67], [1.26, 0.96, 23.86], [-6.02, 5.05, 22.07], [1.28, 0.96, 20.24], [-3.82, 4.77, 29.3], [-4.83, 5.55, 27.46], [-3.82, 4.77, 25.67], [-4.84, 5.56, 23.87], [-3.83, 4.78, 22.1], [-4.84, 5.55, 20.31], [-1.65, 4.52, 29.3], [-2.66, 5.3, 27.46], [-1.65, 4.52, 25.67], [-2.65, 5.3, 23.86], [-1.66, 4.52, 22.02], [-2.69, 5.21, 20.11], [-0.77, 2.48, 29.3], [-1.78, 3.25, 27.46], [-0.77, 2.48, 25.67], [-1.78, 3.26, 23.86], [-0.77, 2.46, 22.05], [-1.83, 3.16, 20.32], [1.4, 2.22, 29.3], [0.39, 3.0, 27.46], [1.4, 2.22, 25.67], [0.39, 3.0, 23.88], [1.39, 2.25, 22.05], [0.35, 2.98, 20.24], [-4.7, 6.82, 29.3], [2.57, 2.74, 27.46], [-4.7, 6.82, 25.67], [2.57, 2.74, 23.86], [-4.69, 6.83, 22.03], [2.56, 2.83, 20.14]], "largest_force_eV_per_A": 0.067}, "run_times": ["structure search with the learned potential PET-MAD and D3 (186 atoms): 266 s on 16 vCPUs (AMD EPYC).", "r²SCAN+rVV10 relaxation of a slab in our DFT code, 3 runs (72 to 186 atoms): 54 to 301 s each on 16 vCPUs (AMD EPYC, Intel Xeon).", "r²SCAN+rVV10 single point of a slab in our DFT code, 3 runs (72 to 186 atoms): 19 to 268 s each on 16 vCPUs (AMD EPYC, Intel Xeon)."]}